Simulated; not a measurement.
{"property": "binding energies and charge levels of a defect pair", "host": "monoclinic ZrO₂", "formula": "ZrO2", "space_group": "P2_1/c", "defect": "Hf on a site of Zr next to Nb on a site of Zr", "symbol": "Hf_Zr–Nb_Zr", "method": "The defects' values and the gaps are calculated by DFT, and not measured. The main ones are the hybrid HSE06's, with PBE0's and r²SCAN's beside them where those were obtained. The program is the DFT code, a plane-wave PAW code, at 420 eV, with one mean-value k-point in each supercell. In every functional the cell is held at r²SCAN's lattice, and the host's sites and the distances between them are r²SCAN's. At each charge r²SCAN relaxed many starts in the small cell (sites, bonds made or broken, spins and random moves), and the best of those in the main cell. HSE06 then relaxed the best few at the charges that might be stable, with further starts where a carrier might settle on one atom. PBE0, whose gap is wider, relaxed HSE06's lowest states again. Charged cells have Kumagai and Oba's correction (Phys. Rev. B 89, 195205), by our own code, with the static permittivity. Band edges are the perfect crystal's in the same functional, a hybrid's from a coarse mesh plus r²SCAN's change to a fine one, and they aren't shifted to the measured gap. As a check of the size, r²SCAN's lowest structures were relaxed again in the large cell. There is no spin–orbit coupling, dispersion term or vibrational energy. Each run's spin is collinear and fixed. Open shells with no net spin were tried only on dangling bonds in a covalent crystal, or where some moments had turned over by themselves. Holes on separate anions were mostly tried only with parallel spins, so their net spin is undecided.", "known_error": "Against 60 measured levels of pairs, most of them in Si and none a deep one in an oxide, this method's HSE06 missed by 0.09 eV on average and by at most 0.42, so close levels or spins may be in the wrong order, and 14 of the 60 came out metastable or at or beyond a band's edge. Against 18 measured binding energies HSE06 missed by 0.21 eV on average and by at most 0.74, nearly always binding too strongly. Other functionals' values weren't checked against measurements. Levels in wide-gap oxides and nitrides are probably less sure, since they move with the share of exact exchange. The large cell moved about 95% of r²SCAN's levels and bindings by 0.09 eV or less, though it tends to move a layered host's further. Searching 61 defects again, with three times the random moves, found a lower state in HSE06 for 5 of them, by 0.2 to 0.5 eV, and at 7 of 183 stable charges.", "definitions": "The two parts are nearest neighbours of their kinds of site, and an interstitial lies beside its partner or on an atom beside it. A binding energy is the separate parts' energy less the pair's, so it's positive where they attract. At a fixed charge the parts share it in the cheapest way that their counted states allow, which may leave a hole (h⁺) or an electron (e⁻) to the crystal. At a given Fermi level each has its own stable charge, and electrons come and go at that level. A neutral defect is the lowest of its neutral state and its charged ones with their carriers given to the crystal, at the band's edge or self-trapped. Each charge has the lowest sites, shape and spin that were found for it, so a level may join states on unlike sites. Levels are thermodynamic. Stable charges, structures and unlabelled values are HSE06's. A level at or just beyond an edge is of a localised state, and may lie inside the real gap, above all where HSE06's is too narrow. Another functional's values are for the same charges, from its own valence band, and may lie outside its own gap. They're left out where no such state was obtained in it, or its lowest isn't counted. A state isn't counted if a carrier has over 30% of its weight spread on the far half of the atoms, so shallow, hydrogen-like levels are missing, and such a donor or acceptor shows as charged across the gap. Nor is one in which the host breaks down at an extreme charge, by joining its anions with more holes than the parts bring or by further atoms leaving their sites, though most that have a milder charge's shape do count, as do most pairs with v_O at +2. Such states weren't searched in full. A state's energy is its cell's less the perfect cell's, with its electrons exchanged at the valence band's top and no reservoir for its atoms. Its nearest atoms are in Å from its middle. An atom's moment is the spin in its share of the cell, which can be a neighbour's dangling bond's. A small v is a vacancy.", "notes_with_values_in_HSE06_unless_they_name_another_method": ["Some of these results are doubtful; see the notes after them."], "band_gap_eV": {"HSE06": 5.21, "PBE0": 5.97, "r2SCAN": 4.16}, "binding_energies": {"at_fixed_charge": [{"reaction": "Hf_Zr(0) + Nb_Zr(+1) → Hf_Zr–Nb_Zr(+1)", "binding_eV": {"HSE06": 0.01, "PBE0": 0.01, "r2SCAN": 0.01, "r2SCAN_in_the_large_cell": 0.01}}, {"reaction": "Hf_Zr(0) + Nb_Zr(0) → Hf_Zr–Nb_Zr(0)", "binding_eV": {"HSE06": 0.0, "PBE0": 0.0, "r2SCAN": 0.0, "r2SCAN_in_the_large_cell": 0.0}}, {"reaction": "Hf_Zr(0) + Nb_Zr(-1) → Hf_Zr–Nb_Zr(-1)", "binding_eV": {"HSE06": 0.01, "PBE0": 0.01, "r2SCAN": 0.01, "r2SCAN_in_the_large_cell": 0.0}}], "by_fermi_level_in_HSE06": [{"fermi_level": "the host's own trapped hole's", "reaction": "Hf_Zr(0) + Nb_Zr(+1) → Hf_Zr–Nb_Zr(+1)", "doubt": "Undecided, since in HSE06 it would move by -0.5 eV with the rearranged states that aren't counted.", "binding_eV": {"HSE06": 0.01}}, {"fermi_level": "mid-gap", "reaction": "Hf_Zr(0) + Nb_Zr(+1) → Hf_Zr–Nb_Zr(+1)", "binding_eV": {"HSE06": 0.01}}, {"fermi_level": "the conduction band's bottom", "reaction": "Hf_Zr(0) + Nb_Zr(-1) → Hf_Zr–Nb_Zr(-1)", "binding_eV": {"HSE06": 0.01}}], "between_neutral_defects_in_HSE06": {"binding_eV": {"HSE06": 0.0}, "with_their_carriers_in_the_crystal": []}, "further_apart_in_r2SCAN": {"charge": 1, "about": "Some pairings beyond nearest neighbours, on the nearest pair's kinds of site, each relaxed once at its spin, with no search. A negative energy means that it's bound more strongly.", "pairings": [{"sites_apart_Å": 4.56, "energy_above_the_nearest_pair_eV": {"r2SCAN": 0.0}}]}}, "stable_charges_in_HSE06": [1, 0, -1], "charge_transition_levels": [{"transition": "(+1/0)", "above_valence_band_eV": {"HSE06": 3.8, "PBE0": 4.18, "r2SCAN": 3.24, "r2SCAN_in_the_large_cell": 3.23}, "below_conduction_band_in_HSE06_eV": 1.41}, {"transition": "(0/-1)", "above_valence_band_eV": {"HSE06": 4.43, "PBE0": 4.82, "r2SCAN": 3.71, "r2SCAN_in_the_large_cell": 3.71}, "below_conduction_band_in_HSE06_eV": 0.78}], "parts_alone": {"Hf_Zr": {"stable_charges_in_HSE06": [0], "charge_transition_levels": []}, "Nb_Zr": {"stable_charges_in_HSE06": [1, 0, -1], "charge_transition_levels": [{"transition": "(+1/0)", "above_valence_band_eV": {"HSE06": 3.79, "PBE0": 4.17, "r2SCAN": 3.23, "r2SCAN_in_the_large_cell": 3.22}, "below_conduction_band_in_HSE06_eV": 1.42}, {"transition": "(0/-1)", "above_valence_band_eV": {"HSE06": 4.43, "PBE0": 4.82, "r2SCAN": 3.72, "r2SCAN_in_the_large_cell": 3.72}, "below_conduction_band_in_HSE06_eV": 0.77}]}}, "states": [{"method": "HSE06", "charge": 1, "stable_for_fermi_levels_eV": [0.0, 3.8], "net_spin_μB": 0, "structure": "One Hf lies on a 7-fold site of Zr, with 7 O at 2.05 to 2.26 Å. One Nb lies on a 7-fold site of Zr, with 7 O at 1.91 to 2.29 Å. Those two atoms are 4.09 Å apart.", "energy_eV": {"HSE06": -11904.444}, "of_which_Kumagai_Oba_correction_eV": 0.132, "nearest_atoms": ["Hf 0.23 -1.54 -1.33", "Nb -0.23 1.54 1.33", "O -1.36 2.92 2.01", "O -1.81 0.43 1.04", "O 0.43 0.11 2.63", "O -0.97 -3.03 -0.58", "O 1.29 2.58 0.40", "O -1.48 -0.42 -1.62", "O -0.94 2.16 -0.52", "O -0.54 -2.22 -3.20", "O 1.79 -2.67 -2.30", "O 0.88 -0.03 0.08", "O 0.90 2.55 2.94", "O 1.36 -2.58 0.32", "O 1.33 0.01 -2.54"]}, {"method": "HSE06", "charge": 0, "stable_for_fermi_levels_eV": [3.8, 4.43], "net_spin_μB": 1, "structure": "One Hf lies on a 7-fold site of Zr, with 7 O at 2.06 to 2.26 Å. One Nb lies on a 7-fold site of Zr, with 7 O at 2.00 to 2.28 Å. Those two atoms are 4.08 Å apart. Its largest moments, in μB, are 0.76 on Nb.", "energy_eV": {"HSE06": -11900.646}, "of_which_Kumagai_Oba_correction_eV": 0, "nearest_atoms": ["Hf -0.21 1.54 1.32", "Nb 0.21 -1.54 -1.32", "O -0.94 -2.99 -0.57", "O -1.43 -0.36 -1.61", "O -1.41 3.03 2.07", "O -1.93 0.43 1.03", "O -0.52 -2.17 -3.16", "O 1.77 -2.62 -2.28", "O -0.99 2.24 -0.55", "O 1.35 2.66 0.35", "O 0.46 0.06 2.73", "O 0.84 -0.02 0.10", "O 1.34 -2.55 0.33", "O 0.92 2.59 2.97", "O 1.32 0.04 -2.53"]}, {"method": "HSE06", "charge": -1, "stable_for_fermi_levels_eV": [4.43, 5.21], "net_spin_μB": 2, "structure": "One Hf lies on a 7-fold site of Zr, with 7 O at 2.07 to 2.25 Å. One Nb lies on a 7-fold site of Zr, with 7 O at 2.11 to 2.28 Å. Those two atoms are 4.07 Å apart. Its largest moments, in μB, are 1.45 on Nb.", "energy_eV": {"HSE06": -11896.22}, "of_which_Kumagai_Oba_correction_eV": 0.013, "nearest_atoms": ["Hf -0.23 1.52 1.33", "Nb 0.23 -1.52 -1.33", "O -1.96 0.43 1.04", "O -1.44 3.03 2.07", "O -1.53 -0.39 -1.60", "O -1.02 -3.06 -0.54", "O -0.57 -2.22 -3.18", "O -1.01 2.22 -0.55", "O 0.42 0.04 2.75", "O 1.32 2.66 0.36", "O 0.86 0.02 0.16", "O 1.84 -2.66 -2.34", "O 0.89 2.57 2.98", "O 1.32 0.07 -2.53", "O 1.36 -2.58 0.34"]}, {"method": "HSE06", "charge": -3, "stable_for_fermi_levels_eV": null, "net_spin_μB": 0, "structure": "One Nb lies 0.49 Å from a 7-fold site of Zr, with 7 O at 2.01 to 2.70 Å and 1 Zr at 2.75 Å. One Hf lies on a 7-fold site of Zr, with 7 O at 2.00 to 2.28 Å. Those two atoms are 3.92 Å apart.", "energy_eV": {"HSE06": -11885.038}, "of_which_Kumagai_Oba_correction_eV": 0.423}], "search": {"charges_tried": [-5, -4, -3, -2, -1, 0, 1, 2, 3], "r2SCAN_relaxations_in_the_small_cell": 453, "r2SCAN_relaxations_in_the_main_cell": 37, "HSE06_relaxations": 17}, "host_crystal": {"lattice": "relaxed in r²SCAN", "primitive_cell_Å": ["5.1540 0.0000 -0.0098", "0.0000 5.2256 0.0000", "-0.8618 0.0000 5.2606"], "atoms_Å": ["Zr 0.9036 0.2201 1.5249", "Zr 3.3885 5.0055 3.7259", "Zr 3.8195 2.8328 1.0956", "Zr 0.4727 2.3927 4.1552", "O -0.1904 3.8812 2.7459", "O 4.4826 1.3444 2.5049", "O 4.0516 1.2684 5.1352", "O 0.2405 3.9572 0.1156", "O 1.6574 0.8734 3.4432", "O 2.6348 4.3522 1.8076", "O 2.2039 3.4861 4.4379", "O 2.0883 1.7394 0.8129"], "static_permittivity_in_r2SCAN_xx_yy_zz": [22.5, 21.0, 16.8], "supercells": {"small": {"atoms": 72, "nearest_image_Å": 9.6}, "main": {"atoms": 144, "nearest_image_Å": 12.5, "matrix": [[-1, -2, -1], [1, -2, 1], [-2, 1, 1]], "k_point": [0.23, -0.23, 0.208]}, "large": {"atoms": 288, "nearest_image_Å": 16}}}, "notes_on_the_results": {"notes_with_values_in_HSE06_unless_they_name_another_method": ["Nb_Zr(+3) has a state in which atoms of the host have joined or left their sites to take the further holes, which isn't counted. It would lie under the less positive charges for a Fermi level below 0.44 eV.", "In HSE06 the host traps a hole by itself, 0.17 eV from the band's edge, so a further one that a defect holds no more than 0.05 eV deeper isn't counted."]}, "run_times": ["search of many r²SCAN relaxations, four at a time, in the small cell, 12 runs (72 atoms): 567 to 2,258 s each on 16 vCPUs (AMD EPYC).", "r²SCAN relaxation, in the main cell, 39 runs: 39 to 232 s each on 8 vCPUs (AMD EPYC, Intel Xeon).", "HSE06 band edges, in the primitive cell (12 atoms): 15 s on 32 vCPUs (AMD EPYC).", "r²SCAN band edges, in the primitive cell, 2 runs (12 atoms): 4 to 33 s each on 32 vCPUs (AMD EPYC).", "HSE06 relaxation, in the main cell, 18 runs: 6 to 20 s each on one H100.", "r²SCAN relaxation, in the large cell, 4 runs: 4 to 10 s each on one H100.", "PBE0 relaxation, in the main cell, 5 runs: 5 to 13 s each on one H100.", "PBE0 band edges, in the primitive cell (12 atoms): 13 s on 32 vCPUs (AMD EPYC)."]}